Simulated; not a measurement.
{"formula": "Fe4CuAl5", "space_group": "P4/mmm", "property": "altermagnetism and spin splitting", "method": {"name": "r²SCAN", "program": "dft", "known_error": "Its classing of a given order agreed with a second analysis for all 137 antiferromagnets in our tests, so it is as sure as the calculated order and structure."}, "notes": ["The remaining notes are on the crystal's structure and ground state.", "r²SCAN puts the magnetic metals Cr, Fe and Co too low in energy beside many of their compounds, so one that has been made can seem unstable, most of all where that element is among its competing phases.", "r²SCAN can give a metal moments that are too large, or that the real one lacks, and can choose the wrong order."], "caution": "The crystal's structure or ground state is in some doubt; see the notes after the results.", "structure": {"cell": {"a": 2.973, "c": 14.007}, "sites": [["Fe", "2g", 0, 0, 0.2032], ["Fe", "2g", 0, 0, 0.4052], ["Cu", "1a", 0, 0, 0], ["Al", "1d", 0.5, 0.5, 0.5], ["Al", "2h", 0.5, 0.5, 0.1071], ["Al", "2h", 0.5, 0.5, 0.3007]], "relaxed_in": "r²SCAN", "starting_structure": "a calculated one from the Alexandria database"}, "values": {"is_altermagnet": false, "largest_spin_moment_within_a_sphere_μB": 2.12}, "ground_state": {"method": "r²SCAN", "program": "dft", "energy_above_hull_meV_per_atom": 40, "magnetic_order": "antiferromagnetic"}, "notes_on_the_results": {"notes": ["In the calculated order, spins are parallel out to 2.83 Å, and opposed in all of the Fe1–Fe1 pairs at 2.97 Å and in all of the Fe2–Fe2 pairs at 2.97 Å. An element's sites are numbered as they come in the structure. The real crystal's pattern can be another.", "It isn't an altermagnet, since a translation takes one spin's atoms to the other's, which makes the two spins' bands the same at every k-point. None of the orders that were searched is one.", "The remaining notes are on the crystal's structure and ground state.", "Another structure of this formula, one from Alexandria in space group P4/mmm too, with much the same sites but 4% larger in volume, lies 19 meV per atom below the crystal."]}}